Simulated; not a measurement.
{"title": "A matched pair for the selective deposition of TaN: Ta(NMe₂)₅, with Hacac as the inhibitor, on Cu(111) and on SiO₂", "precursor": "Ta(NMe₂)₅ [pentakis(dimethylamido)tantalum]", "inhibitor": "Hacac [acetylacetone (enol)]", "co-reactant": "NH₃ [ammonia]", "series": ["Selective deposition: each precursor, after Hacac [acetylacetone (enol)], on two surfaces. The first is bare Cu(111), and the second is amorphous SiO₂ with 4.1 OH per nm²", "Selective deposition: Ta(NMe₂)₅ [pentakis(dimethylamido)tantalum], after each inhibitor, on two surfaces. The first is bare Cu(111), and the second is amorphous SiO₂ with 4.1 OH per nm²"], "method": "Plane-wave PAW DFT, on periodic slabs. Learned potentials quenched any glass and proposed the poses and paths, and r²SCAN+rVV10 refined the lowest, so it gives the structures, bond lengths and charges. The other functionals' energies are single points on those structures, with hybrids only where the slab has a gap. A lower pose or path may exist, and only a few sorts of first reaction were searched. On a layer those were up to three sorts at what is left of the surface, and one attack on the inhibitor.", "known_errors": "Such calculations failed our test of whether they predict a measured selectivity. A kinetic rule, which we fixed beforehand, turned their energies into a call of growth on one surface, on the other, or with no selectivity. It was right for 22 of 50 published cases (44%), where always saying “no selectivity” is right for 25. Of the 25 selective cases it got 6 and had 3 backwards, and it called 9 of the other 25 selective. Where all the functionals agreed it was right for 19 of 38. On 24 further cases it got 11, as does that same guess. This tests the slabs, the energies and that rule together, and says nothing of any one energy's accuracy. The simpler comparisons of rates that are given here weren't tested themselves, and neither they nor the methods' agreement should be read as a forecast of whether or where a film grows. Each surface is one small, ideal patch, which is taken to stay as it is. A rate is that of the most reactive site that was found, however scarce, so a face with few such sites can seem as reactive as one with many. Steps, grain boundaries, dirt, later reactions, the precursor's decomposition in the gas and the growth of nuclei are left out, so a ratio of first steps' rates isn't a film's selectivity. This method's transition states missed our check against measurements: r²SCAN+rVV10 put 18 of 19, mostly of small molecules on silicon and metals, lower against the gas than experiments do, and was off by 0.38 eV on average (76% of their mean size, or 3.7 decades in a rate at 250 °C), and rev-vdW-DF2 by 0.30 eV (59%). A second check judged r²SCAN+rVV10's mean errors by pass marks that we fixed beforehand. Its measurements are mostly of small molecules, and its desorptions mostly of weakly bound ones, near 200 K. The 55 free-energy barriers to desorption from metals were 22% off, mostly too high, which passes, but is no better than guessing one value for all (rev-vdW-DF2 was 30% off, mostly too low, and misses). Without Au and Ag r²SCAN+rVV10's error is 32%, which would miss. The 31 on bare oxides and graphite were 18% off, which passes (rev-vdW-DF2 was 29% off, and misses). The 20 prefactors of desorption were 1.5 decades off, mostly too high, which only just passes, but is no better than guessing one value for all. The 16 free-energy barriers to a first reaction on metals were 26% off, mostly too low, which misses (rev-vdW-DF2 was 26% off, mostly too low, and misses). The 14 free-energy barriers to a layer's decomposition on metals were 51% off, mostly too high, which misses, and is no better than guessing one value for all (rev-vdW-DF2 was 50% off, and misses). The worst was four times too high, in a perfect layer that left its fragments no free site, and 3 more layers gave no value. The 10 chances that a precursor reacts at a collision were 4.2 decades off, too high in 8, which misses, and is no better than guessing one value for all (rev-vdW-DF2 was 4.0 decades off, too high in 8, and misses). About half of those references are our estimates from the dose that saturates a face, whereas the calculation is for its best site. The 12 chances that H₂ or CH₄ reacts at a collision with a metal were 1.6 decades off, too high in 12, which passes (rev-vdW-DF2 was 1.0 decades off, too high in 10, and passes). The 43 full layers' densities were 27% off, which misses. On metals the outcome was right for 42 of 43 molecules that react on heating, and 18 of 27 that leave whole, which misses. Another 5 of its slowest cases hadn't ended. No rate was checked for a precursor of Mo, Ru or Hf, on a native oxide, or for any precursor on a layer. The SiO₂ slab isn't in its lowest form. The values here count from the slab as it was prepared, unless they say otherwise.", "definitions": "Energies are electronic ones, in eV, with no zero-point term. A binding energy, a top and a reaction energy count from the surface and the molecule apart, and are negative where they lie lower. A reaction's top is its highest saddle, or what stands in for one, and its products may lie higher still. Its barrier is that top above the whole molecule's bound state, as it's given. No barrier was searched between that state and the gas or a path's start, so the desorption barrier is taken as the binding's size. A reaction's values are those of the site where its path was followed, and its product may lie lower at another. A table of the fastest reaction's rates takes each method's own fastest at each temperature. But on a layer each reaction's way in from the gas was followed too, and gives the top where it's the harder step. A layer's loss counts from the intact layer, with any co-reactant apart. It's that of one of the better-held molecules, so a weaker one may go sooner, and the last ones later. A method that has no value for it is given r²SCAN+rVV10's in the fates. Those and the uptakes are a freshly dosed layer's, before any co-reactant. A star marks what is bound to the surface, and ·H a molecule or ligand that has taken up a hydrogen.", "rates": {"about": "Rates are by transition-state theory, from each named method's energies on r²SCAN+rVV10's structures, with a value for each temperature. The spread is the range of the methods' logarithms. rev-vdW-DF2 and optB88-vdW are close kin, so their agreement shows little. Gases are ideal, with their translation, rigid rotation, symmetry number and spin. Calculated vibrations are r²SCAN+rVV10's harmonic ones, of the whole molecule and of the surface's light atoms that it engages. A small imaginary one counts as real, and any under 50 cm⁻¹ is raised to that. Estimated vibrations come from a rule of ours, which turns a gas's rigid motions into soft vibrations and is fitted to calculated ones, so their prefactors are only typical ones. On 919 calculated states, most of them outside that fit, it misses the free energy's thermal part by 12% on average (about 13-fold in a rate at 280 °C), and by far more with bulky ligands, so it's shifted to match a like calculated state where there is one. For a bulky precursor that is bonded or reacting on an insulator's layer, that shift instead comes from fits of ours to how tightly its structure is held, made on about 4,000 calculated states. With each face left out in turn, they miss those states' thermal part by 5% on average (about threefold in a rate at 250 °C). They're less sure in the most crowded states, and at a top that is no saddle. On a conductor's layer the same fits are used, and are less sure, since they were made on insulators. They're corrected there by half of their mean miss on the clean face, for that precursor or else for others. Every site is taken to cover 0.2 nm², to match the calculated one, to ignore its neighbours and to trap each molecule that strikes it while it's empty. Desorption follows from that by detailed balance. “At once” marks a constant over kT/h, about 10¹³ s⁻¹, where this theory fails and no spread is given. A reaction's rate is how fast an unreacted site is converted for good, if that were its only reaction. A product can fall back until its by-product leaves, or until a further step uses it up, which is assumed to take a second. Only the time that a site spends unreacted is counted, so a rate can exceed that step's. A layer's group that leaves as a molecule counts as lost only once it's in the gas. An H atom that splits off an arriving molecule on a metal is assumed not to return. The rate includes the wait for a molecule, so it can't exceed the collisions, and methods that all reach that limit may still differ on the barrier. Tunnelling, other conformers and a weakly bound molecule's free gliding are left out, so the spread isn't the whole error. These are single steps on an ideal face, and not rates of growth.", "celsius": [150, 250, 350], "pressures_Pa": {"precursor": 10, "inhibitor": 100, "co-reactant": 100}}, "surfaces": {"Cu(111)": {"is": "bare Cu(111)", "work_function_eV": {"r²SCAN+rVV10": 4.93}}, "SiO₂": {"is": "amorphous SiO₂ with 4.1 OH per nm²", "note": "This is one patch of 1.5 nm² of one glass, whose sites differ from each other and from other patches'. It has strained small rings, and hollows about 5 Å deep.", "slab's_band_edges_from_the_vacuum_eV": {"r²SCAN+rVV10": {"highest_filled": -8.15, "lowest_empty": -1.93}, "HSE06-D3(BJ)": {"highest_filled": -9.09, "lowest_empty": -1.75}}}}, "precursor_on_the_clean_surfaces": {"Cu(111)": {"cell": "0.88 nm², 64 atoms before the gas, 4×4 k-points and 510 eV", "doubts": ["Some of these results are doubtful; see the notes after them."], "whole_molecule": {"held_by": "no bond or hydrogen bond, going by distances", "shortest_distances_Å": {"its H to the face's Cu": 2.33}, "bader_charge_of_the_bound_molecule_e": 0.0, "binding_energy_eV": {"r²SCAN+rVV10": -1.32, "rev-vdW-DF2": -1.03, "optB88-vdW": -1.34, "spread": "0.31 eV (23%)"}, "vibrations": "calculated", "desorption": {"log10_prefactor_per_second_at_250_C": 18.3, "log10_rate_constant_per_second": {"r²SCAN+rVV10": [2.8, 5.8, 7.8], "rev-vdW-DF2": [6.3, 8.6, 10.1], "optB88-vdW": [2.6, 5.6, 7.6], "spread": [3.7, 3.0, 2.5]}}}, "fastest_reaction_by_r²SCAN+rVV10_at_250_C": {"equation": "Ta(NMe₂)₅ → C₁₀H₂₉N₅Ta* + H*, by C–H scission", "doubts": ["Some of these results are doubtful; see the notes after them."], "sort": "scission of one of its C–H bonds", "lengths_at_its_top_Å": {"C–H, parting": 1.8}, "bader_charge_of_the_gas's_atoms_at_its_end_e": -0.24, "barrier_eV": {"r²SCAN+rVV10": 0.67, "rev-vdW-DF2": 0.69, "optB88-vdW": 0.75, "spread": "0.08 eV (12%)"}, "top_eV": {"r²SCAN+rVV10": -0.65, "rev-vdW-DF2": -0.34, "optB88-vdW": -0.59, "spread": "0.31 eV (48%)"}, "reaction_energy_eV": {"r²SCAN+rVV10": -0.87, "rev-vdW-DF2": -0.47, "optB88-vdW": -0.72, "spread": "0.40 eV (46%)"}, "vibrations": "calculated", "log10_prefactor_per_second_at_250_C": 12.7, "notes_on_the_results": {"doubts": ["By r²SCAN+rVV10 at 250 °C its H could return within a second, so its rate holds only if that H is carried off.", "On its path the molecule comes near its periodic image, so the values include that contact."]}}, "log10_rate_of_the_fastest_reaction_per_site_per_second": {"r²SCAN+rVV10": [4.1, 4.0, 3.8], "rev-vdW-DF2": [3.2, 2.3, 1.7], "optB88-vdW": [4.0, 4.0, 3.5], "spread": [0.9, 1.7, 2.1]}, "other_reactions": [{"equation": "Ta(NMe₂)₅ → Ta(NMe₂)₄* + NMe₂*", "doubts": ["Some of these results are doubtful; see the notes after them."], "r²SCAN+rVV10": {"top_eV": -0.1, "reaction_energy_eV": -0.8}, "notes_on_the_results": {"doubts": ["At 250 °C its product mostly falls back.", "On its path the molecule comes near its periodic image, so the values include that contact."]}}], "notes_on_the_results": {"doubts": ["The bound molecule comes within 2.6 Å of its periodic image, so its energy includes that contact."]}}, "SiO₂": {"cell": "1.45 nm², 101 atoms before the gas, 1×1 k-points and 540 eV", "whole_molecule": {"held_by": "2 hydrogen bonds between its N and the face's H", "shortest_distances_Å": {"its N to the face's H": 1.66}, "its_most_stretched_bond": "Ta–N, by 6%", "bader_charge_of_the_bound_molecule_e": 0.17, "binding_energy_eV": {"r²SCAN+rVV10": -1.24, "rev-vdW-DF2": -1.12, "optB88-vdW": -1.49, "HSE06-D3(BJ)": -1.28, "ωB97M-V": -1.2, "spread": "0.37 eV (30%)"}, "vibrations": "calculated", "desorption": {"log10_prefactor_per_second_at_250_C": 19.8, "log10_rate_constant_per_second": {"r²SCAN+rVV10": [5.8, 8.5, 10.3], "rev-vdW-DF2": [7.3, 9.7, 11.3], "optB88-vdW": [2.9, 6.1, 8.3], "HSE06-D3(BJ)": [5.3, 8.1, 10.0], "ωB97M-V": [6.3, 8.9, 10.6], "spread": [4.4, 3.6, 3.0]}}}, "fastest_reaction_by_r²SCAN+rVV10_at_250_C": {"equation": "O–H* + Ta(NMe₂)₅ → O–Ta(NMe₂)₄* + HNMe₂", "doubts": ["Some of these results are doubtful; see the notes after them."], "sort": "exchange of its NMe₂ with the face's O–H", "lengths_at_its_top_Å": {"O–H, parting": 1.13, "H–N, forming": 1.36, "Ta–O, forming": 3.22}, "barrier_eV": {"r²SCAN+rVV10": 0.02, "rev-vdW-DF2": 0.03, "optB88-vdW": 0.03, "HSE06-D3(BJ)": 0.04, "ωB97M-V": 0.05, "spread": "0.03 eV"}, "top_eV": {"r²SCAN+rVV10": -1.22, "rev-vdW-DF2": -1.09, "optB88-vdW": -1.46, "HSE06-D3(BJ)": -1.24, "ωB97M-V": -1.15, "spread": "0.37 eV (30%)"}, "reaction_energy_with_the_by_product_in_the_gas_eV": {"r²SCAN+rVV10": -1.57, "rev-vdW-DF2": -1.45, "optB88-vdW": -1.75, "HSE06-D3(BJ)": -1.73, "ωB97M-V": -1.64, "spread": "0.30 eV (19%)"}, "vibrations": "calculated", "log10_prefactor_per_second_at_250_C": 12.9, "notes_on_the_results": {"doubts": ["Another proposed path, which might be lower, came to nothing in DFT."]}}, "log10_rate_of_the_fastest_reaction_per_site_per_second": {"r²SCAN+rVV10": [4.1, 4.1, 4.0], "rev-vdW-DF2": [4.1, 4.1, 4.0], "optB88-vdW": [4.1, 4.1, 4.0], "HSE06-D3(BJ)": [4.1, 4.1, 4.0], "ωB97M-V": [4.1, 4.1, 4.0], "spread": [0.0, 0.0, 0.0]}}}, "inhibitor_on_the_clean_surfaces": {"Cu(111)": {"cell": "0.88 nm², 64 atoms before the gas, 4×4 k-points and 540 eV", "whole_molecule": {"held_by": "no bond or hydrogen bond, going by distances", "shortest_distances_Å": {"its O to the face's Cu": 2.33}, "bader_charge_of_the_bound_molecule_e": -0.06, "binding_energy_eV": {"r²SCAN+rVV10": -0.81, "rev-vdW-DF2": -0.54, "optB88-vdW": -0.69, "spread": "0.27 eV (33%)"}, "vibrations": "calculated", "desorption": {"log10_prefactor_per_second_at_250_C": 16.5, "log10_rate_constant_per_second": {"r²SCAN+rVV10": [7.9, 9.5, 10.6], "rev-vdW-DF2": [11.1, 12.2, 12.8], "optB88-vdW": [9.3, 10.7, 11.6], "spread": [3.2, 2.7, 2.2]}}}, "fastest_reaction_by_r²SCAN+rVV10_at_250_C": {"equation": "Hacac → acac* + H*, by O–H scission", "doubts": ["Some of these results are doubtful; see the notes after them."], "sort": "scission of its O–H bond", "lengths_at_its_top_Å": {"O–H, parting": 1.39}, "bader_charge_of_the_gas's_atoms_at_its_end_e": -1.04, "barrier_eV": {"r²SCAN+rVV10": 1.0, "rev-vdW-DF2": 1.08, "optB88-vdW": 1.11, "spread": "0.11 eV (11%)"}, "top_eV": {"r²SCAN+rVV10": 0.19, "rev-vdW-DF2": 0.54, "optB88-vdW": 0.42, "spread": "0.35 eV (184%)"}, "vibrations": "calculated", "log10_prefactor_per_second_at_250_C": 12.7, "notes_on_the_results": {"doubts": ["By r²SCAN+rVV10 at 250 °C its H could return within a second, so its rate holds only if that H is carried off.", "Its reaction energy is that of a lower form of the product, to which no way was calculated."]}}, "log10_rate_of_the_fastest_reaction_per_site_per_second": {"r²SCAN+rVV10": [0.5, 0.6, 0.8], "rev-vdW-DF2": [-3.7, -2.8, -2.1], "optB88-vdW": [-2.2, -1.6, -1.1], "spread": [4.2, 3.4, 2.9]}, "other_reactions": [{"equation": "Hacac → C₅H₇O₂* + H*, by C–H scission", "r²SCAN+rVV10": {"top_eV": 0.07}}]}, "SiO₂": {"cell": "1.45 nm², 101 atoms before the gas, 1×1 k-points and 540 eV", "whole_molecule": {"held_by": "1 hydrogen bond between its O and the face's H", "shortest_distances_Å": {"its O to the face's H": 1.67}, "bader_charge_of_the_bound_molecule_e": 0.05, "binding_energy_eV": {"r²SCAN+rVV10": -1.15, "rev-vdW-DF2": -1.07, "optB88-vdW": -1.32, "HSE06-D3(BJ)": -1.18, "ωB97M-V": -1.15, "spread": "0.25 eV (22%)"}, "vibrations": "calculated", "desorption": {"log10_prefactor_per_second_at_250_C": 18.1, "log10_rate_constant_per_second": {"r²SCAN+rVV10": [5.5, 7.9, 9.5], "rev-vdW-DF2": [6.5, 8.7, 10.2], "optB88-vdW": [3.5, 6.3, 8.2], "HSE06-D3(BJ)": [5.1, 7.6, 9.3], "ωB97M-V": [5.5, 7.9, 9.6], "spread": [3.0, 2.4, 2.0]}}}, "fastest_reaction_by_r²SCAN+rVV10_at_250_C": {"equation": "OH* + Hacac → acac* + H₂O", "doubts": ["Some of these results are doubtful; see the notes after them."], "sort": "condensation of its O–H with the face's O–H group", "lengths_at_its_top_Å": {"O–H, parting": 1.37, "Si–O, parting": 1.82, "H–O, forming": 1.07, "Si–O, forming": 1.77}, "barrier_eV": {"r²SCAN+rVV10": 1.35, "rev-vdW-DF2": 1.36, "optB88-vdW": 1.5, "HSE06-D3(BJ)": 1.45, "ωB97M-V": 1.43, "spread": "0.15 eV (11%)"}, "top_eV": {"r²SCAN+rVV10": 0.2, "rev-vdW-DF2": 0.3, "optB88-vdW": 0.18, "HSE06-D3(BJ)": 0.27, "ωB97M-V": 0.28, "spread": "0.12 eV (60%)"}, "desorption_barrier_of_the_by_product_eV": {"r²SCAN+rVV10": 0.53, "rev-vdW-DF2": 0.36, "optB88-vdW": 0.45, "HSE06-D3(BJ)": 0.33, "ωB97M-V": 0.49, "spread": "0.20 eV (38%)"}, "vibrations": "calculated", "log10_prefactor_per_second_at_250_C": 11.8, "notes_on_the_results": {"doubts": ["A stretch of its way has no located saddle, and a higher one may lie there."]}}, "log10_rate_of_the_fastest_reaction_per_site_per_second": {"r²SCAN+rVV10": [-4.3, -3.6, -3.2], "rev-vdW-DF2": [-5.4, -4.6, -4.0], "optB88-vdW": [-4.3, -3.5, -3.0], "HSE06-D3(BJ)": [-4.3, -4.2, -3.7], "ωB97M-V": [-4.2, -4.0, -3.8], "spread": [1.2, 1.1, 1.0]}, "other_reactions": [{"equation": "Hacac → acac* + H*, by O–H scission, opening one of the face's Si–O bonds", "r²SCAN+rVV10": {"top_eV": 0.27}, "notes_on_the_results": {"doubts": ["At 250 °C its product mostly falls back."]}}]}}, "inhibitor_layers": {"Cu(111)": {"form": "a layer of C₅H₇O₂ from Hacac, held by O–Cu bonds (Hacac → C₅H₇O₂* + ½ H₂)", "molecules_in_the_cell": 4, "molecules_per_nm2": 2.7, "height_Å": 4.5, "bonds_to_the_face": {"O–Cu": {"for_each_molecule": 3.8, "mean_Å": 2.13}}, "share_of_the_face_hidden_from_above": 0.86, "widest_opening_from_above_Å": 1.4, "widest_opening_with_one_missing_Å": 4.9, "energy_of_adding_the_first_eV": {"r²SCAN+rVV10": -0.77, "rev-vdW-DF2": -0.24, "optB88-vdW": -0.4, "spread": "0.53 eV (69%)"}, "loss_by_NH₃": {"equation": "C₅H₇O₂* + NH₃ → Hacac + NH₂*", "doubts": ["Some of these results are doubtful; see the notes after them."], "top_eV": {"r²SCAN+rVV10": 0.29, "rev-vdW-DF2": 0.28, "optB88-vdW": 0.3, "spread": "0.02 eV (7%)"}, "reaction_energy_with_the_by_product_in_the_gas_eV": {"r²SCAN+rVV10": 0.82, "rev-vdW-DF2": 0.57, "optB88-vdW": 0.83, "spread": "0.26 eV (32%)"}, "vibrations": "calculated", "log10_rate_per_molecule_per_second": {"r²SCAN+rVV10": [-2.7, -1.2, -0.5], "rev-vdW-DF2": [-1.3, -0.7, -0.3], "optB88-vdW": [-2.9, -1.3, -0.6], "spread": [1.6, 0.6, 0.3]}, "notes_on_the_results": {"doubts": ["This is of NH₃'s binding. The face has rearranged under the bound molecule, in that 2 of its Cu–O bonds parted. The binding includes that, and no barrier to it was searched for."]}}}, "SiO₂": {"doubts": ["Some of these results are doubtful; see the notes after them."], "molecules_in_the_cell": 1, "molecules_per_nm2": 0.7, "height_Å": 4.3, "bonds_to_the_face": {"O–Si": {"for_each_molecule": 2.0, "mean_Å": 1.82}}, "hydrogen_bonds": {"the face's O–H to its O": {"for_each_molecule": 1.0, "mean_Å": 1.97}}, "share_of_the_face_hidden_from_above": 0.24, "widest_opening_from_above_Å": 8.0, "face's_protons_left_in_the_cell": {"O–H": 7}, "energy_of_adding_the_first_eV": {"r²SCAN+rVV10": -1.19, "rev-vdW-DF2": -1.0, "optB88-vdW": -1.19, "HSE06-D3(BJ)": -1.16, "ωB97M-V": -1.25, "spread": "0.25 eV (21%)"}, "notes_on_the_results": {"doubts": ["By r²SCAN+rVV10 this form wouldn't be taken up in 100 s at 100 Pa and then stay for a second, between 100 and 300 °C, so the layer may not form.", "The layer that we call full hides 24% of the face, not counting the face's own groups, and has an opening 8.0 Å wide. One more molecule can be added, and only our criterion on its energy stops the layer there."]}}}, "precursor_on_a_full_layer": {"Cu(111)": {"cell": "1.48 nm², with 164 atoms in the slab and its layer, 2×2 k-points and a cutoff of 540 eV", "whole_molecule": {"held_by": "no bond or hydrogen bond, going by distances", "shortest_distances_Å": {"its Ta to an inhibitor's H": 3.27}, "height_of_its_Ta_above_the_undisturbed_layer's_highest_heavy_atom_Å": 4.3, "bader_charge_of_the_bound_molecule_e": 0.01, "binding_energy_eV": {"r²SCAN+rVV10": -0.68, "rev-vdW-DF2": -0.57, "optB88-vdW": -0.88, "spread": "0.31 eV (46%)"}, "vibrations": "estimated", "desorption": {"log10_rate_constant_per_second": {"r²SCAN+rVV10": [12.8, "at once", "at once"], "rev-vdW-DF2": ["at once", "at once", "at once"], "optB88-vdW": [10.5, 12.2, "at once"]}}}, "fastest_reaction_by_r²SCAN+rVV10_at_250_C": {"equation": "Ta(NMe₂)₅ → C₁₀H₂₉N₅Ta* + H*, by C–H scission", "doubts": ["Some of these results are doubtful; see the notes after them."], "sort": "scission of one of its C–H bonds", "lengths_at_its_top_Å": {"C–H, parting": 1.94}, "barrier_eV": {"r²SCAN+rVV10": 1.54, "rev-vdW-DF2": 1.54, "optB88-vdW": 1.41, "spread": "0.13 eV (8%)"}, "top_eV": {"r²SCAN+rVV10": 0.86, "rev-vdW-DF2": 0.97, "optB88-vdW": 0.53, "spread": "0.44 eV (51%)"}, "reaction_energy_eV": {"r²SCAN+rVV10": 0.17, "rev-vdW-DF2": 0.24, "optB88-vdW": -0.18, "spread": "0.42 eV (247%)"}, "vibrations": "estimated", "log10_prefactor_per_second_at_250_C": 12.8, "notes_on_the_results": {"doubts": ["By r²SCAN+rVV10 at 250 °C its H could return within a second, so its rate holds only if that H is carried off.", "Its saddle wasn't followed down to the reactants and the products.", "Its product has a TaC₁₀H₂₉N₅ with no bond to the face or the layer. Whether that would stay wasn't calculated.", "The search moved inhibitors by up to 6.2 Å across the face, and the energies include that. No barrier to those moves was calculated, so the layer may block more than this shows."]}}, "log10_rate_of_the_fastest_reaction_per_site_per_second": {"r²SCAN+rVV10": [-12.5, -10.7, -9.5], "rev-vdW-DF2": [-13.9, -11.8, -10.4], "optB88-vdW": [-8.6, -7.6, -6.8], "spread": [5.3, 4.2, 3.6]}, "other_reactions": [{"equation": "Ta(NMe₂)₅ → Ta(NMe₂)₄* + NMe₂*", "doubts": ["Some of these results are doubtful; see the notes after them."], "r²SCAN+rVV10": {"top_eV": 1.69, "reaction_energy_eV": 1.02}, "notes_on_the_results": {"doubts": ["At 250 °C its product mostly falls back.", "Its saddle wasn't followed down to the reactants and the products.", "Its product has a TaC₈H₂₄N₄ with no bond to the face or the layer. Whether that would stay wasn't calculated.", "The search moved inhibitors by up to 3.8 Å across the face, and the energies include that. No barrier to those moves was calculated, so the layer may block more than this shows."]}}]}, "SiO₂": "It wasn't calculated, since this layer isn't shown to stay at any of these temperatures, by any of the methods."}, "precursor_on_a_layer_with_one_molecule_missing": {"Cu(111)": {"cell": "1.48 nm², with 150 atoms in the slab and its layer, 2×2 k-points and a cutoff of 540 eV", "whole_molecule": {"held_by": "no bond or hydrogen bond, going by distances", "shortest_distances_Å": {"its H to the face's Cu": 2.56}, "height_of_its_Ta_above_the_undisturbed_layer's_highest_heavy_atom_Å": 2.3, "bader_charge_of_the_bound_molecule_e": -0.02, "binding_energy_eV": {"r²SCAN+rVV10": -1.05, "rev-vdW-DF2": -0.81, "optB88-vdW": -1.2, "spread": "0.39 eV (37%)"}, "vibrations": "estimated", "desorption": {"log10_prefactor_per_second_at_250_C": 19.6, "log10_rate_constant_per_second": {"r²SCAN+rVV10": [8.5, 10.6, 12.1], "rev-vdW-DF2": [11.3, 12.9, "at once"], "optB88-vdW": [6.7, 9.2, 10.8], "spread": [4.6, 3.7, null]}}}, "fastest_reaction_by_r²SCAN+rVV10_at_250_C": {"equation": "Ta(NMe₂)₅ → C₁₀H₂₉N₅Ta* + H*, by C–H scission", "doubts": ["Some of these results are doubtful; see the notes after them."], "sort": "scission of one of its C–H bonds", "lengths_at_its_top_Å": {"C–H, parting": 1.75}, "barrier_eV": {"r²SCAN+rVV10": 0.76, "rev-vdW-DF2": 0.67, "optB88-vdW": 0.65, "spread": "0.11 eV (14%)"}, "top_eV": {"r²SCAN+rVV10": -0.29, "rev-vdW-DF2": -0.14, "optB88-vdW": -0.55, "spread": "0.41 eV (141%)"}, "reaction_energy_eV": {"r²SCAN+rVV10": -0.45, "rev-vdW-DF2": -0.38, "optB88-vdW": -0.84, "spread": "0.46 eV (102%)"}, "vibrations": "estimated", "log10_prefactor_per_second_at_250_C": 14.3, "notes_on_the_results": {"doubts": ["By r²SCAN+rVV10 at 250 °C its H could return within a second, so its rate holds only if that H is carried off.", "Its saddle wasn't followed down to the reactants and the products.", "Its product has a TaC₁₀H₂₉N₅ with no bond to the face or the layer. Whether that would stay wasn't calculated.", "The search moved inhibitors by up to 2.5 Å across the face, and the energies include that. No barrier to those moves was calculated, so the layer may block more than this shows."]}}, "log10_rate_of_the_fastest_reaction_per_site_per_second": {"r²SCAN+rVV10": [2.6, 1.8, 1.3], "rev-vdW-DF2": [0.9, 0.4, 0.1], "optB88-vdW": [4.1, 3.9, 3.3], "spread": [3.2, 3.5, 3.2]}, "other_reactions": [{"equation": "Ta(NMe₂)₅ → Ta(NMe₂)₄* + NMe₂*", "doubts": ["Some of these results are doubtful; see the notes after them."], "r²SCAN+rVV10": {"top_eV": 0.73, "reaction_energy_eV": 0.66}, "notes_on_the_results": {"doubts": ["At 250 °C its product mostly falls back.", "Its saddle wasn't followed down to the reactants and the products.", "The search moved inhibitors by up to 4.1 Å across the face, and the energies include that. No barrier to those moves was calculated, so the layer may block more than this shows."]}}]}, "SiO₂": "It wasn't calculated, since this layer isn't shown to stay at any of these temperatures, by any of the methods."}, "comparison": {"about": "These are calculated steps on ideal slabs, and no forecast of whether or where a film grows, even where the methods agree. A rule that we built on such steps called 22 of 50 published cases of selective deposition rightly (44%), where always saying “no selectivity” gets 25. What follows comes from the same states as the rates above. The precursor's uptake is how often an empty site gains it for at least a second. Where the bound molecule stays that long, every collision is assumed to count, less any that a calculated saddle before that state turns back. Otherwise it's the collisions times the chance of its likeliest reaction that leaves its central atom there. It has a range where a product can fall back or carry that atom off, or where the whole molecule, if it ignored its neighbours, would fill most sites but leaves within a second, as the further step that uses that state up takes a second or no time. Where r²SCAN+rVV10 has a by-product leave within that second, its calculated exit is the further step, and gives no range. By our own criterion the inhibitor stays where a lone molecule takes the layer's form within 100 s at 100 Pa, and then can't return to the gas within a second. A form that loses an H to a metal, or an acidic one to a bare metallic nitride's N or a metal's adsorbed O (whose hop to the metal is assumed), stays instead unless it's over 0.2 eV uphill in free energy, with that H adsorbed or gone as H₂ at 0.1 Pa, and always where we lack the H's energy. The layer is then taken to be complete, unless heat removes one of its molecules, or takes one over the top of a scission on a metal (other than a β hydrogen's), within a second, which may only thin it, and the precursor then has no rate. Nor has it where a form that wouldn't last crosses such a top, or loses one of two fragments other than H, sooner than it returns to the gas. Otherwise, where no form stays the surface is taken to be clean, though a few molecules may still break there, and where only another form does, whose layer wasn't calculated, the precursor has no rate. A layer is full by our own cut-off on what a further molecule gains, and a missing molecule's site is as it was before the inhibitor came. Further bonds, cross-links and reactions of a molecule's leftover ligands are left out, and only a few sorts of loss were searched. A form that has given off a by-product is assumed not to return, though on a hydroxylated oxide it might, by taking a neighbouring OH's proton.", "the_inhibitor's_fate": {"Cu(111)": {"note": "These leave out its decomposition, which has no calculated rate.", "r²SCAN+rVV10": ["stays unless it decomposes", "stays unless it decomposes", "stays unless it decomposes"], "rev-vdW-DF2": ["doesn't stay", "doesn't stay", "doesn't stay"], "optB88-vdW": ["reacts too slowly to stay", "stays only if its by-product can't return", "doesn't stay"]}, "SiO₂": {"r²SCAN+rVV10": ["reacts too slowly to stay", "doesn't stay", "doesn't stay"], "rev-vdW-DF2": ["reacts too slowly to stay", "doesn't stay", "doesn't stay"], "optB88-vdW": ["reacts too slowly to stay", "doesn't stay", "doesn't stay"], "HSE06-D3(BJ)": ["reacts too slowly to stay", "doesn't stay", "doesn't stay"], "ωB97M-V": ["reacts too slowly to stay", "reacts too slowly to stay", "doesn't stay"]}}, "log10_of_the_precursor's_uptake_on_Cu(111)_over_that_on_SiO₂": {"without the inhibitor": {"r²SCAN+rVV10": [0.0, 0.0, -0.2], "rev-vdW-DF2": [-0.9, -1.8, -2.3], "optB88-vdW": [0.0, -0.1, -0.5], "spread": [0.9, 1.8, 2.1]}}, "at_250_C": {"the inhibitor": "By r²SCAN+rVV10, on Cu(111) the inhibitor stays unless it decomposes, and on SiO₂ it doesn't stay. On Cu(111) the layer's form lasts only if the H that it loses is carried off. On Cu(111) NH₃ removes a better-held molecule of the layer in about 10^1 s (C₅H₇O₂* + NH₃ → Hacac + NH₂*, +0.8 eV). What that leaves can differ from the calculated gap. On Cu(111) no rate is given for the layer's loss by heat. On SiO₂ the inhibitor would react in about 10^3.6 s, so a longer dose or a slightly lower barrier would leave some of it. By rev-vdW-DF2, on Cu(111) it doesn't stay.", "without the inhibitor": "By r²SCAN+rVV10, on Cu(111) the precursor is taken up by reacting (Ta(NMe₂)₅ → C₁₀H₂₉N₅Ta* + H*, by C–H scission), at about 10^4 s⁻¹. On Cu(111) that holds only if the H that it loses doesn't return, which is unlikely unless it reacts further, as the step is uphill in free energy even with that H gone as H₂. On SiO₂ the precursor is taken up by reacting (O–H* + Ta(NMe₂)₅ → O–Ta(NMe₂)₄* + HNMe₂), at about 10^4 s⁻¹. Its calculated uptake is within tenfold on the two by r²SCAN+rVV10 and optB88-vdW, but at least tenfold faster on SiO₂ by rev-vdW-DF2. It's over 1 s⁻¹ on both by all 3 methods."}}, "run_times": {"about": "Measured hours of all the calculations that this pair draws on, most of which other records share. A card is a GPU.", "programs": ["dft", "dft", "PET-MAD-S 1.6.0", "dft-python", "simple-dftd3 1.7"], "r²SCAN+rVV10": {"core_hours": 1860.87}, "rev-vdW-DF2": {"core_hours": 205.1}, "optB88-vdW": {"core_hours": 229.82}, "HSE06-D3(BJ)": {"core_hours": 6.87, "card_hours": 0.06}, "ωB97M-V": {"core_hours": 12.08, "card_hours": 0.12}, "searches, and other runs": {"core_hours": 945.57, "card_hours": 0.3}}}